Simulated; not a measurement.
{"series": "Core levels of the products of the adsorption of compounds of S on bare monoclinic HfO₂(-111)", "what_changes": "the ligands", "about": "These values are gathered from the members' own records, and the series may have further members that aren't given here. A pair of members is compared in the methods that have both. The methods disagree on it if two put it in opposite orders, each by more than any stated margin, and it's otherwise too close to tell if one is within that margin. Signs are counted likewise. A percentage is null where the mean size is within the margin. Agreement between methods doesn't show that they're right.", "quantities": [{"quantity": "shift of the named atom's line from the free molecule's, in eV", "methods_and_checks": ["Plane-wave PAW DFT in VASP 6.6.1, as the difference of total energies with and without a core hole, corrected on a surface for the hole's periodic images. Each functional takes the same structure, which r²SCAN+rVV10 in our DFT code relaxed, mostly from a learned potential's proposal. Each element's binding energies are tied to one measured line, so the functionals' agreement on their size shows little, and it's their changes between members that test them. The runs have a frozen core, and on our test molecules r²SCAN's 2p shifts of Al, Si, P and S were on average 6 to 7% larger than all-electron PySCF's, by up to 0.6 eV, and some metals' were off by as large a share or more. A small shift whose initial- and final-state parts nearly cancel can be off by a larger one. A member with unlike atoms of an element gives the sort that its note names. Unless the quantity names an element, that atom can be of another element from one member to the next, as the one that binds comes first. Outside metals each face has its own zero, its vacuum level, so a change of binding energy between faces includes that of their potentials, and spectra wouldn't show it as it stands. Members can differ in their site and coverage, and their own records have the known errors."], "members": [{"member": "SOCl2", "note": "2p3/2 of Cl, bonded to 2 Hf of the surface; counted from free SOCl2's Cl bonded to S; its sort is unchecked against measurements", "r²SCAN": -2.84, "HSE06": -2.87, "PBEsol": -2.77}, {"member": "SF4", "note": "2p3/2 of S in F3S, bonded to 3 F, and to O of the surface; counted from free SF4's S bonded to 4 F; its own record has a doubt; its sort is unchecked against measurements. Its energy was slow to settle, probably as electrons drifted into a level that the hole pulls down, so every functional's value may include some or all of that transfer.", "r²SCAN": -2.81, "HSE06": -2.65, "PBEsol": -2.82}], "agreement": {"margin": 0.1, "all methods": {"on_each_member's_sign": {"agree": 2, "disagree": 0}, "on_each_pair's_order": {"agree": 0, "disagree": 0, "too_close_to_tell": 1}}, "HSE06 against r²SCAN": {"on_each_member's_sign": {"agree": 2, "disagree": 0}, "on_each_pair's_order": {"agree": 0, "disagree": 0, "too_close_to_tell": 1}, "mean_difference": 0.065, "mean_absolute_difference_as_percent_of_the_mean_size": 3.4, "mean_absolute_difference_in_changes_between_members_as_percent_of_their_mean_size": null}, "PBEsol against r²SCAN": {"on_each_member's_sign": {"agree": 2, "disagree": 0}, "on_each_pair's_order": {"agree": 0, "disagree": 0, "too_close_to_tell": 1}, "mean_difference": 0.03, "mean_absolute_difference_as_percent_of_the_mean_size": 1.4, "mean_absolute_difference_in_changes_between_members_as_percent_of_their_mean_size": null}}}, {"quantity": "S 2p3/2 binding energy from the clean face's vacuum level, in eV", "methods_and_checks": ["Plane-wave PAW DFT in VASP 6.6.1, as the difference of total energies with and without a core hole, corrected on a surface for the hole's periodic images. Each functional takes the same structure, which r²SCAN+rVV10 in our DFT code relaxed, mostly from a learned potential's proposal. Each element's binding energies are tied to one measured line, so the functionals' agreement on their size shows little, and it's their changes between members that test them. The runs have a frozen core, and on our test molecules r²SCAN's 2p shifts of Al, Si, P and S were on average 6 to 7% larger than all-electron PySCF's, by up to 0.6 eV, and some metals' were off by as large a share or more. A small shift whose initial- and final-state parts nearly cancel can be off by a larger one. A member with unlike atoms of an element gives the sort that its note names. Unless the quantity names an element, that atom can be of another element from one member to the next, as the one that binds comes first. Outside metals each face has its own zero, its vacuum level, so a change of binding energy between faces includes that of their potentials, and spectra wouldn't show it as it stands. Members can differ in their site and coverage, and their own records have the known errors."], "members": [{"member": "SOCl2", "note": "2p3/2 of S in ClOS, bonded to O and Cl, and to O of the surface; its own record has a doubt; its sort is unchecked against measurements. Its energy was slow to settle, probably as electrons drifted into a level that the hole pulls down, so every functional's value may include some or all of that transfer.", "r²SCAN": 172.61, "HSE06": 173.11, "PBEsol": 172.32}, {"member": "SF4", "note": "2p3/2 of S in F3S, bonded to 3 F, and to O of the surface; its own record has a doubt; its sort is unchecked against measurements. Its energy was slow to settle, probably as electrons drifted into a level that the hole pulls down, so every functional's value may include some or all of that transfer.", "r²SCAN": 174.6, "HSE06": 175.11, "PBEsol": 174.23}], "agreement": {"margin": 0.1, "all methods": {"on_each_member's_sign": {"agree": 2, "disagree": 0}, "on_each_pair's_order": {"agree": 1, "disagree": 0}}, "HSE06 against r²SCAN": {"on_each_member's_sign": {"agree": 2, "disagree": 0}, "on_each_pair's_order": {"agree": 1, "disagree": 0}, "mean_difference": 0.505, "mean_absolute_difference_as_percent_of_the_mean_size": 0.3, "mean_absolute_difference_in_changes_between_members_as_percent_of_their_mean_size": 0.5}, "PBEsol against r²SCAN": {"on_each_member's_sign": {"agree": 2, "disagree": 0}, "on_each_pair's_order": {"agree": 1, "disagree": 0}, "mean_difference": -0.33, "mean_absolute_difference_as_percent_of_the_mean_size": 0.2, "mean_absolute_difference_in_changes_between_members_as_percent_of_their_mean_size": 4.0}}}, {"quantity": "shift from the substrate's own line, of a surface atom that the species has changed, in eV", "methods_and_checks": ["Plane-wave PAW DFT in VASP 6.6.1, as the difference of total energies with and without a core hole, corrected on a surface for the hole's periodic images. Each functional takes the same structure, which r²SCAN+rVV10 in our DFT code relaxed, mostly from a learned potential's proposal. Each element's binding energies are tied to one measured line, so the functionals' agreement on their size shows little, and it's their changes between members that test them. The runs have a frozen core, and on our test molecules r²SCAN's 2p shifts of Al, Si, P and S were on average 6 to 7% larger than all-electron PySCF's, by up to 0.6 eV, and some metals' were off by as large a share or more. A small shift whose initial- and final-state parts nearly cancel can be off by a larger one. A member with unlike atoms of an element gives the sort that its note names. Unless the quantity names an element, that atom can be of another element from one member to the next, as the one that binds comes first. Outside metals each face has its own zero, its vacuum level, so a change of binding energy between faces includes that of their potentials, and spectra wouldn't show it as it stands. Members can differ in their site and coverage, and their own records have the known errors."], "members": [{"member": "SOCl2", "note": "4f7/2 of surface Hf bonded to 6 O, and to O of the species; its sort is unchecked against measurements", "r²SCAN": 0.24, "HSE06": 0.26, "PBEsol": 0.23}, {"member": "SF4", "note": "4f7/2 of surface Hf bonded to 6 O, and to F of the species; its sort is unchecked against measurements", "r²SCAN": 0.12, "HSE06": 0.14, "PBEsol": 0.13}], "agreement": {"margin": 0.1, "all methods": {"on_each_member's_sign": {"agree": 2, "disagree": 0}, "on_each_pair's_order": {"agree": 0, "disagree": 0, "too_close_to_tell": 1}}, "HSE06 against r²SCAN": {"on_each_member's_sign": {"agree": 2, "disagree": 0}, "on_each_pair's_order": {"agree": 1, "disagree": 0}, "mean_difference": 0.02, "mean_absolute_difference_as_percent_of_the_mean_size": 11.1, "mean_absolute_difference_in_changes_between_members_as_percent_of_their_mean_size": 0.0}, "PBEsol against r²SCAN": {"on_each_member's_sign": {"agree": 2, "disagree": 0}, "on_each_pair's_order": {"agree": 0, "disagree": 0, "too_close_to_tell": 1}, "mean_difference": 0.0, "mean_absolute_difference_as_percent_of_the_mean_size": 5.6, "mean_absolute_difference_in_changes_between_members_as_percent_of_their_mean_size": 16.7}}}]}